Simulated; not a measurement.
{"formula": "La2Rh4InSb3", "space_group": "P-4m2", "property": "orbital make-up of the electronic states", "method": {"name": "r²SCAN, with Löwdin's projections of the states", "program": "our DFT code", "known_error": "In our tests on 61 crystals, our DFT code and VASP agreed within 0.05 eV on a centre and 1 point on a share nine times in ten, but another choice of orbitals often changes a share by 10 to 60% of itself, and typically moves a centre by 0.1 eV, or by 0.3 for an early metal's d and 0.7 for a metal's p."}, "notes": ["Our DFT code projects the states on free atoms' orbitals, made orthogonal by Löwdin's method, and our own script averages over energy, so counts and shares are approximate.", "A shell's centre is the mean energy of the middle 80% of its filled states, over all its element's atoms, and its marks are the means around their 10% and 90% points. Its count includes its share of the bonds, so a formally empty shell has one too.", "Energies are from the Fermi level, and states are counted down to −12 eV, or −17 for La 5d, In 5s, In 5p, Sb 5s and Sb 5p. A shell may have gaps between its marks, so its centre is a mean and needn't be a level. Weight in a distant band can pull a mark far out, and the centre too.", "Densities of states are of both spins, and are converged to about 5%, except beside narrow peaks and in dips. Those at the Fermi level are averaged over about 0.1 eV, so beside a steep edge they take in its tail.", "The rest of the states lies in shells that aren't named, such as most elements' outer s, or in no orbital, as between the atoms. Most metals' empty p shells aren't projected on, so their neighbours' counts and shares take in part of that weight.", "The d shell of La is wide enough to take in part of the neighbours' states, so its weight in the filled states and at the Fermi level can be too high.", "The f shell of La is empty in the free atom, so its count is mixed in from other states, and its weight in the filled states and at the Fermi level depends much on the projection.", "These states are calculated without spin–orbit coupling, which would split In 5p and Sb 5p.", "The remaining notes are on the crystal's structure and ground state.", "The magnetic orders were compared without spin–orbit coupling, which is strong on Rh, and can change which is lowest."], "caution": "The crystal's structure or ground state is in some doubt; see the notes after the results.", "values": {"filled_shells": {"La 5d": {"electrons_per_atom": 2.1, "centre_eV": -2.42, "lower_mark_eV": null, "upper_mark_eV": -0.3}, "La 4f": {"electrons_per_atom": 0.2, "centre_eV": -1.78, "lower_mark_eV": -4.6, "upper_mark_eV": -0.3}, "Rh 4d": {"electrons_per_atom": 8.5, "centre_eV": -2.54, "lower_mark_eV": -4.5, "upper_mark_eV": -1.1}, "In 5s": {"electrons_per_atom": 1.1, "centre_eV": -6.1, "lower_mark_eV": -8.1, "upper_mark_eV": -2.2}, "In 5p": {"electrons_per_atom": 2.0, "centre_eV": -3.13, "lower_mark_eV": null, "upper_mark_eV": -0.4}, "Sb 5s": {"electrons_per_atom": 1.5, "centre_eV": -10.25, "lower_mark_eV": -10.8, "upper_mark_eV": -6.5}, "Sb 5p": {"electrons_per_atom": 3.3, "centre_eV": -3.8, "lower_mark_eV": -5.5, "upper_mark_eV": -0.9}}, "states_at_the_fermi_level_per_eV_per_atom": 0.55, "mean_states_per_eV_per_atom_in_ranges_from_the_fermi_level": {"−1.5 to 0 eV": 0.63, "−0.3 to 0 eV": 0.55, "0 to 0.3 eV": 0.6, "0 to 1.5 eV": 0.48}, "shares_at_the_fermi_level_percent": {"Rh 4d": 39, "La 5d": 25, "Sb 5p": 17, "In 5p": 9, "La 4f": 3, "Sb 5s": 1, "In 5s": 1, "the rest": 5}, "states_at_the_fermi_level_per_eV_per_atom_of_its_element": {"La 5d": 0.68, "La 4f": 0.079, "Rh 4d": 0.54, "In 5s": 0.049, "In 5p": 0.49, "Sb 5s": 0.019, "Sb 5p": 0.32}}, "structure": {"cell": {"a": 4.49, "c": 10.761}, "sites": [["La", "2g", 0, 0.5, 0.2484], ["Rh", "1a", 0, 0, 0], ["Rh", "1b", 0.5, 0.5, 0], ["Rh", "2g", 0, 0.5, 0.632], ["In", "1c", 0.5, 0.5, 0.5], ["Sb", "1d", 0, 0, 0.5], ["Sb", "2g", 0, 0.5, 0.8704]], "relaxed_in": "r²SCAN", "starting_structure": "a calculated one from the Alexandria database"}, "ground_state": {"method": "r²SCAN", "program": "our DFT code", "energy_above_hull_meV_per_atom": 0, "magnetic_order": "ferromagnetic", "kind_of_order_is_decided_in_this_method": false}, "notes_on_the_results": {"notes": ["Part of La 5d lies far down, among the s bands, which pull its lower mark down to −7.2 eV, so that isn't given as a value.", "Part of In 5p lies far down, among the s bands, which pull its lower mark down to −8.4 eV, so that isn't given as a value.", "Within 1.5 eV of the Fermi level the density of states, per eV and atom and averaged over about 0.1 eV, is highest (0.77) at the lower end of that range. Within 1.5 eV of the Fermi level it is lowest (0.38) at +0.80 eV.", "The remaining notes are on the crystal's structure and ground state.", "The magnetic order is undecided, since the lowest states are too close to rank with confidence. DFT often gives a metal weak moments that the real one lacks, so this one's may not be real."]}, "run_times": {"this_property": ["Our DFT code, r²SCAN single point with density of states (10 atoms, 256 k-points, 1,350-point k-mesh for the density of states, spin-polarised): 85 s on 16 vCPUs (AMD EPYC)."]}}